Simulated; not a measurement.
{"formula": "RbAg2U2S6", "space_group": "P-1", "property": "refractive index and optical absorption", "method": {"name": "r²SCAN+rVV10 by independent particles, moved to HSE06's gap, without excitons, local fields, phonons or spin–orbit coupling", "program": "dft"}, "notes": ["The remaining notes are on the crystal's structure and ground state.", "A partly filled 5f shell has several states in r²SCAN, and a calculation can end in one that is up to 0.1 eV per atom above the lowest, with another gap and another ranking of the magnetic orders.", "The ground state's moments on uranium are the spins alone, without the orbital moments that spin–orbit coupling brings. The real moments on uranium, and their order, may be quite different, or they may vanish.", "r²SCAN puts the filled 5f levels of uranium too high and the empty ones too low, so the real gap may be much wider than r²SCAN's.", "The ground state's two gaps alone don't show whether spin–orbit coupling has inverted the bands.", "r²SCAN+rVV10 can choose the wrong magnetic order, or give one to a crystal that really has none."], "caution": "Some of these results are doubtful; see the notes after them.", "values": {"refractive_index_at_589_nm": null, "onset_of_direct_absorption_at_1_per_μm_eV": null}, "structure": {"cell": {"a": 7.262, "b": 7.179, "c": 6.837, "alpha": 64.97, "beta": 71.86, "gamma": 61.09}, "sites": [["Rb", "1a", 0, 0, 0], ["Ag", "2i", 0.3436, 0.7501, 0.4943], ["U", "2i", 0.3308, 0.3303, 0.0021], ["S", "2i", 0.0347, 0.6884, 0.7544], ["S", "2i", 0.3603, 0.539, 0.2346], ["S", "2i", 0.4166, 0.0714, 0.7638]], "relaxed_in": "r²SCAN+rVV10", "starting_structure": "a calculated one from the Alexandria database"}, "ground_state": {"method": "r²SCAN+rVV10", "program": "dft", "energy_above_hull_meV_per_atom": 86, "magnetic_order": "antiferromagnetic", "kind_of_order_is_decided_in_this_method": false}, "notes_on_the_results": {"notes": ["The unshifted direct gap is under 0.15 eV. The dipoles grow as one over that gap, and a shift doesn't shrink them, so the absorption near the edge can be far too high. So none of the figures in these notes is given as a value.", "Optical spectrum by independent particles, in the DFT code with r²SCAN+rVV10, without excitons, local fields, phonons or spin–orbit coupling. Every transition is moved up by 0.38 eV, which makes the least direct gap 0.49 eV, as in HSE06. The band gap in HSE06 is 0.40 eV, and without phonons nothing is absorbed between the two.", "The transition across r²SCAN+rVV10's least direct gap is weak: its Kane energy 2|p|²/m is 0.22 eV, as a mean over polarisations. No transition at that point up to 3.0 eV higher has a mean Kane energy of 1 eV. But absorption is strong just above that gap, from transitions at other k-points, so this one doesn't describe the edge, which is given no Kane energy.", "Averaged over polarisations, absorption reaches 1 per μm (10⁴ cm⁻¹) at 0.49 eV, which is 0.09 eV above the band gap of 0.40 eV, and 10 per μm at 0.51 eV. At 589 nm (2.10 eV) it is 15 per μm.", "Some polarisation reaches 1 per μm at 0.49 eV, and at 1.34 eV all of them do, a spread of 0.85 eV. The first polarisation lies at 4° from b and the last at 38° from c, 81° apart.", "Up to 7 eV, the mean ε₂, smoothed by 0.1 eV, has peaks of 20 at 0.6 eV, 2.0 at 1.1 eV, 5.1 at 2.9 eV and 6.3 at 5.4 eV.", "With the ions held, the mean permittivity is 14.38 in the static limit, for a long-wave index of 3.79 and a birefringence of 2.620. At 589 nm the mean refractive index is 3.14 (2.62 at 26° from b, 3.05 at 23° from c and 3.67 at 16° from a), with a birefringence of 1.048. That photon's energy lies above the direct gap, so the index there is the real part of a complex one, and can change fast with the wavelength. The mean index doesn't rise from 656 nm to 486, where it is 2.98 and 2.92, so it has no Abbe number.", "Sunlight (AM1.5G) offers 66.9 mA/cm² above the band gap of 0.40 eV, of which a film 500 nm thick on a mirror, with no reflection at its front, absorbs 65.7 by direct transitions. With only the radiative loss of a perfect absorber with that gap, the film's efficiency would be 9.6%.", "The shift exceeds the gap that it corrects, so the strength of the absorption near the edge is uncertain. In a magnet one shift for all transitions is crude, and those within an ion's own shell, which colour many such crystals, are missing. With uranium, spin–orbit coupling could lower the edge by anything from almost nothing to about 1.2 eV, and no value from this spectrum is corrected for that. If p, d or f levels of uranium form a band edge, spin–orbit coupling mixes them, which can brighten a weak or forbidden transition, though not one that parity forbids, and can shrink the spread between polarisations. r²SCAN+rVV10 misplaces the f levels of uranium, so the transitions from or to them are unreliable.", "The remaining notes are on the crystal's structure and ground state.", "The crystal's relaxation moved far from the starting structure.", "The magnetic order is undecided, since the lowest states are too close to rank with confidence."], "on_the_method": {"known_error": "Our tests don't cover a spectrum that fails its checks."}}, "run_times": {"this_property": ["HSE06 single point with band energies, 2 runs (22 atoms, 18 k-points, spin-polarised): 20 min (bands at 8 k-points) and 29 min (bands at 7 k-points) on 32 vCPUs (Intel Xeon).", "PBEsol+U single point, 2 runs (22 atoms, 6 k-points, spin-polarised): 64 s to 8.9 min each on 4 vCPUs (Intel Xeon).", "PBEsol+U search for the lowest filling of the orbitals (22 atoms, 6 k-points, spin-polarised, light settings): 12 min on 4 vCPUs (Intel Xeon).", "HSE06 single point with band energies, with its SCF unconverged, 2 runs (22 atoms, 18 k-points, bands at 8 k-points, spin-polarised): 4.1 to 13 min each on 32 vCPUs (Intel Xeon).", "r²SCAN+rVV10 single point with independent-particle optics, 2 runs (22 atoms, 192 k-points, spin-polarised): 2.0 min (1 k-point for the optics, 76 empty bands) and 2.1 h (150 empty bands, k·p interpolation between the k-points) on 16 vCPUs (AMD EPYC).", "Together these used 71 vCPU-hours."]}}